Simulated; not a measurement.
{"formula": "LiNbAs2O7", "space_group": "P1", "property": "spin–orbit splittings at the band edges", "method": {"name": "r²SCAN with spin–orbit coupling", "program": "dft", "known_error": "In our tests on 11 semiconductors with no atom heavier than tellurium, r²SCAN's split-off energies were typically 5% under the measured ones (in Carrier and Wei, arXiv:cond-mat/0403409), while its gaps are usually too narrow, and its spin splittings have had only one test against measurement (Sakano et al., arXiv:1205.3005)."}, "notes": ["The bands, and so the gap, were made self-consistent with spin–orbit coupling, with no atom moved.", "Coordinates of k are in the reciprocal axes of the conventional cell.", "The remaining notes are on the crystal's structure and ground state.", "In a wide-gap oxide of Ti, V, Nb, Ta, Mo or W, the gap in r²SCAN is typically 0 to 15% below the measured edge of absorption, by our tests."], "values": {"r²SCAN_gap_without_the_coupling_eV": 3.35, "r²SCAN_gap_with_the_coupling_eV": 3.35, "valence_top_at": "near k = (0.19, 0.31, −0.29)", "conduction_bottom_at": "zone-boundary point k = (0, 0.5, −0.5)", "valence_spin_splitting_meV": 5, "conduction_spin_splitting_meV": 0, "conduction_spin_splitting_coefficient_α_eV_Å": "under 0.05"}, "structure": {"cell": {"a": 5.055, "b": 5.184, "c": 6.157, "alpha": 109.6, "beta": 100.72, "gamma": 98.46}, "sites": [["Li", "1a", 0, 0, 0], ["Nb", "1a", 0.6222, 0.1454, 0.419], ["As", "1a", 0.1133, 0.7412, 0.5537], ["As", "1a", 0.466, 0.5383, 0.96], ["O", "1a", 0.2137, 0.705, 0.8228], ["O", "1a", 0.3211, 0.1767, 0.2532], ["O", "1a", 0.3975, 0.8043, 0.4601], ["O", "1a", 0.6309, 0.4143, 0.732], ["O", "1a", 0.7106, 0.8586, 0.133], ["O", "1a", 0.8906, 0.4387, 0.3637], ["O", "1a", 0.9639, 0.0148, 0.636]], "relaxed_in": "r²SCAN", "starting_structure": "a calculated one from the Alexandria database"}, "ground_state": {"method": "r²SCAN", "program": "dft", "energy_above_hull_meV_per_atom": 50, "magnetic_order": "none"}, "notes_on_the_results": {"notes": ["Without the coupling, neither edge is a threefold level that lies clear of the other bands, so no split-off energy is given.", "Spins at the valence edge: the band's two branches lie 4.8 meV apart. The edge is a valley away from the k-points at which time reversal makes them meet, so it has no linear coefficient.", "Spins at the conduction edge: the band's two branches lie within 1 meV of each other. Near the zone-boundary point k = (0, 0.5, −0.5) they have no splitting that is linear in k, or one with a coefficient under 0.05 eV Å. The fit gives about 0.041, which is too small to be resolved here."]}, "run_times": {"this_property": ["r²SCAN+SOC single point with band energies (11 atoms, 80 k-points, with a search for the band edges over many further k-points): 40 s on 16 vCPUs (Intel Xeon)."]}}